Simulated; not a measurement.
{"formula": "NdOF", "space_group": "Pnma", "property": "orbital make-up of the electronic states", "method": {"name": "r²SCAN, with Löwdin's projections of the states", "program": "our DFT code", "known_error": "In our tests on 61 crystals, our DFT code and VASP agreed within 0.05 eV on a centre and 1 point on a share nine times in ten, but another choice of orbitals often changes a share by 10 to 60% of itself, and typically moves a centre by 0.1 eV, or by 0.3 for an early metal's d and 0.7 for a metal's p."}, "notes": ["Our DFT code projects the states on free atoms' orbitals, made orthogonal by Löwdin's method, and our own script averages over energy, so counts and shares are approximate.", "A shell's centre is the mean energy of the middle 80% of its filled states, over all its element's atoms, and its marks are the means around their 10% and 90% points. Its count includes its share of the bonds, so a formally empty shell has one too.", "What a shell has below the lowest energy that is counted, as in the 2s bands of N, O and F, is left out, so its count can be short.", "Energies are from the valence-band top, and states are counted down to −12 eV. A shell may have gaps between its marks, so its centre is a mean and needn't be a level. Weight in a distant band can pull a mark far out, and the centre too.", "The shares of the highest filled and the lowest empty state are means over any states that are degenerate with them. Those within 0.3 eV can differ, since a flatter band nearby can outweigh that state.", "The rest of the states lies in shells that aren't named, such as most elements' outer s, or in no orbital, as between the atoms. Most metals' empty p shells aren't projected on, so their neighbours' counts and shares take in part of that weight.", "The d shell of Nd is wide enough to take in part of the neighbours' states, so its weight in the filled states can be too high.", "The remaining notes are on the crystal's structure and ground state.", "Nd is calculated as trivalent, with its 4f electrons held in the core, so their moment and levels are left out. Its PAW file is pslibrary's, regenerated with an added f projector that was set by agreement with VASP.", "The gap in r²SCAN is usually too narrow, but the 4f levels that are left out, above all Pr's and Tb's, can really lie inside a wide gap, and make the real one narrower still."], "values": {"filled_shells": {"Nd 5d": {"electrons_per_atom": 1.2, "centre_eV": -2.28, "lower_mark_eV": -4.3, "upper_mark_eV": -0.7}, "O 2p": {"electrons_per_atom": 4.8, "centre_eV": -1.07, "lower_mark_eV": -2.1, "upper_mark_eV": -0.4}, "F 2p": {"electrons_per_atom": 5.6, "centre_eV": -3.76, "lower_mark_eV": -4.3, "upper_mark_eV": -2.6}}, "shares_within_0.3_eV_of_the_valence_band_top_percent": {"O 2p": 89, "Nd 5d": 4, "F 2p": 2, "the rest": 5}, "shares_within_0.3_eV_of_the_conduction_band_bottom_percent": {"Nd 5d": 88, "O 2p": 3, "F 2p": 1, "the rest": 8}, "shares_of_the_highest_filled_state_percent": {"O 2p": 91, "F 2p": 2, "Nd 5d": 2, "the rest": 4}, "shares_of_the_lowest_empty_state_percent": {"Nd 5d": 88, "O 2p": 3, "F 2p": 1, "the rest": 8}}, "structure": {"cell": {"a": 6.26, "b": 3.821, "c": 6.973}, "sites": [["Nd", "4c", 0.2237, 0.25, 0.1005], ["O", "4c", 0.3498, 0.25, 0.4196], ["F", "4c", 0.4783, 0.25, 0.8363]], "relaxed_in": "r²SCAN", "starting_structure": "a calculated one from the Open Quantum Materials Database"}, "ground_state": {"method": "r²SCAN", "program": "our DFT code", "energy_above_hull_meV_per_atom": 31, "magnetic_order_without_4f_moments": "none"}, "notes_on_the_results": {"notes": ["The remaining notes are on the crystal's structure and ground state.", "The crystal lies 31 meV per atom above another structure of this formula, a measured one (COD 1531113) in space group R-3m."]}, "run_times": {"this_property": ["Our DFT code, r²SCAN single point with density of states (12 atoms, 112 k-points, 1,080-point k-mesh for the density of states): 20 s on 16 vCPUs (AMD EPYC)."]}}